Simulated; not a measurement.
{"formula": "Ag3CuS2", "space_group": "I4_1/amd", "property": "relaxed structure and ground state", "method": {"name": "LAK", "program": "VASP 6.6.1", "in_general": "The crystal is relaxed with density functional theory in VASP, a plane-wave PAW code, using LAK, a meta-GGA functional, with spin. DFT starts from a learned potential's guess (PET-MAD or PET-OMat) where that lies near the starting structure, and from the starting structure too where the guess goes far. A few collinear magnetic orders are tried wherever a moment survives, and the relaxation keeps the starting symmetry unless such an order lowers it. All this is at 0 K, for perfectly ordered crystals, without zero-point energy, spin–orbit coupling, a Hubbard U or long-range dispersion forces. VASP gives the energies, forces and stresses, and our own optimiser moves the atoms and the cell, with the stress corrected for the finite cutoff."}, "values": {"volume_Å3_per_atom": 20.53, "density_g_per_cm3": 6.08, "formation_energy_eV_per_atom": -0.226, "band_gap_eV": 0.77, "least_direct_gap_eV": 0.77, "magnetic_order": "none"}, "structure": {"origin_choice": 2, "cell": {"a": 9.09, "c": 11.928}, "sites": [["Ag", "8c", 0, 0, 0], ["Ag", "16g", 0.3138, 0.5638, 0.875], ["Cu", "8e", 0, 0.25, 0.2188], ["S", "16h", 0, 0.0105, 0.213]], "relaxed_in": "LAK", "starting_structure": "a measured one from the Crystallography Open Database", "before_relaxation": {"space_group": "I4_1/amd", "origin_choice": 2, "cell": {"a": 8.671, "c": 11.757}, "sites": [["Ag", "8c", 0, 0, 0], ["Ag", "16g", 0.3119, 0.5619, 0.875], ["Cu", "8e", 0, 0.25, 0.2153], ["S", "16h", 0, 0.001, 0.2125]]}}, "measured": ["Measured at an unlisted temperature: a = 8.671 Å and c = 11.757 Å (Baker et al., Australian Journal of Chemistry, 1992; COD 9012598). The relaxed volume is 11.5% larger. In the measured cell, the relaxed fractional coordinates put every atom within 0.09 Å of its measured place."], "notes_on_the_results": {"notes": ["Relaxed Ag₃CuS₂: space group I4_1/amd, 24 atoms in the primitive cell, 20.53 Å³ per atom, 6.08 g/cm³", "Neighbours: Ag1 has 6 S (2 at 2.54 and 4 at 3.31 Å, the nearest two 180° apart) and 4 Ag at 3.27 Å. Ag2 has 4 S (2 at 2.61 and 2 at 3.08 Å, the nearest two 142° apart), 2 Cu at 3.03 Å and 6 Ag (2 at 3.20, 2 at 3.27 and 2 at 3.39 Å). Cu has 2 S at 2.18 Å (176° apart) and 4 Ag at 3.03 Å. S has 1 Cu at 2.18 Å and 7 Ag (3 at 2.54 to 2.61 and 4 at 3.08 to 3.31 Å). The shortest Cu–Cu distance is 3.73 Å.", "Formation energy: −0.226 eV per atom, from fcc Ag (space group Fm-3m), fcc Cu (space group Fm-3m) and orthorhombic S₈ (space group Fddd).", "Magnetism: no moments survive from a start with parallel spins.", "Band gap (LAK): 0.77 eV, direct, at Γ."]}, "run_times": {"this_calculation": ["VASP, LAK single point (24 atoms, 16 k-points, spin-polarised, light settings): 12 min on 4 vCPUs (Intel Xeon).", "VASP, LAK single point, 2 runs (24 atoms): 4.4 min (75 k-points) and 6.9 min (4×4×4 k-mesh) on 16 vCPUs.", "The learned potential PET-OMat, finite-difference Hessian to precondition DFT's relaxation (24 atoms): 11 s on 4 vCPUs (AMD EPYC).", "VASP, LAK relaxation (24 atoms, 3×3×3 k-mesh, 9 steps): 29 min on 16 vCPUs (AMD EPYC).", "VASP, LAK single point with band energies (24 atoms, 75 k-points, bands at 37 k-points): 16 min on 16 vCPUs (Intel Xeon).", "Together these used 16 vCPU-hours."]}}